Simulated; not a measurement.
{"formula": "Ca3Al2Sb4", "space_group": "Pnnm", "property": "relaxed structure and formation energy", "method": {"name": "r²SCAN+rVV10", "program": "dft", "known_error": "On compounds with a large volume per atom in our tests, it missed measured formation enthalpies by 0.06 eV per atom and volumes by 1.7% on average. Its competing phases and elements may have used one too. Put on one zero, their energies agreed within 0.13 meV per atom in nine of ten, but about one magnetic run in fifty ended in another state."}, "notes": ["A learned potential took the relaxation's first steps, and DFT finished it. No distortion of lower symmetry was looked for, except any that an order of spins or orbitals brings, so the crystal may be unstable against one.", "The values with spin–orbit coupling rest on a further run, with no atom moved. All the others leave it out.", "The hull is built from a list of measured and predicted phases of these elements, in the same method. Most of those were relaxed by a learned potential and then loosely by DFT, which in a few left the potential's cell as it was.", "A label such as Ca1 counts that element's sites, in the structure's order.", "The formation energy is relative to fcc Ca, fcc Al and rhombohedral Sb.", "Its two gaps alone don't show whether spin–orbit coupling has inverted the bands.", "With spin–orbit coupling a gap in r²SCAN+rVV10 is usually too narrow, unless the bands are inverted, so it needn't be nearer the real one than the gap without."], "caution": "Some of these results are doubtful; see the notes after them.", "structure": {"cell": {"a": 6.927, "b": 16.822, "c": 4.467}, "sites": [["Ca", "2a", 0, 0, 0], ["Ca", "4g", 0.2746, 0.1964, 0], ["Al", "4g", 0.1366, 0.4138, 0], ["Sb", "4g", 0.2385, 0.833, 0], ["Sb", "4g", 0.2437, 0.5679, 0]], "relaxed_in": "r²SCAN+rVV10", "before_relaxation": {"source": "a calculated one from the Alexandria database", "space_group": "Pnnm", "cell": {"a": 6.964, "b": 16.945, "c": 4.525}, "sites": [["Ca", "2a", 0, 0, 0], ["Ca", "4g", 0.2771, 0.196, 0], ["Al", "4g", 0.138, 0.4133, 0], ["Sb", "4g", 0.2361, 0.8325, 0], ["Sb", "4g", 0.2452, 0.5683, 0]]}}, "values": {"formation_energy_eV_per_atom": -0.842, "energy_above_hull_meV_per_atom": 4, "cohesive_energy_eV_per_atom": 3.65, "band_gap_eV": 0.38, "gap_is_direct": true, "least_direct_gap_eV": 0.38, "density_g_per_cm3": 4.22, "volume_Å3_per_atom": 28.92, "magnetic_order": "none", "formation_energy_with_spin_orbit_eV_per_atom": -0.841, "band_gap_with_spin_orbit_eV": 0.24, "least_direct_gap_with_spin_orbit_eV": 0.24, "dimensions_of_bonding": 3, "is_polar": false, "nearest_neighbours_Å": {"Al–Sb": 2.65, "Ca–Sb": 3.07}, "neighbours": {"Ca1": "6 Sb (4 at 3.07 and 2 at 3.26 Å) and 4 Al at 3.66 Å", "Ca2": "6 Sb at 3.11 to 3.59 Å", "Al": "4 Sb (1 at 2.65, 1 at 2.70 and 2 at 2.75 Å), 1 Al at 3.46 Å and 2 Ca at 3.66 Å", "Sb1": "2 Al at 2.75 Å (108° apart) and 5 Ca at 3.20 to 3.59 Å", "Sb2": "2 Al at 2.65 and 2.70 Å (81° apart) and 4 Ca (2 at 3.07 and 2 at 3.11 Å)"}, "shortest_distances_of_other_pairs_Å": {"Ca–Ca": 3.81}, "lowest_mixture_of_other_formulas": [{"formula": "Ca3AlSb3", "space_group": "Pnma", "share_of_atoms": 0.778, "formation_energy_eV_per_atom": -1.02, "structure_is_from": "the Materials Project"}, {"formula": "AlSb", "space_group": "F-43m", "share_of_atoms": 0.222, "formation_energy_eV_per_atom": -0.238, "structure_is_from": "the Materials Project"}], "energy_above_that_mixture_meV_per_atom": 4}, "notes_on_the_results": {"notes": ["With a gap as narrow as this crystal's, r²SCAN+rVV10 can put the wrong valley lowest, as it does in Ge.", "Learned potentials relaxed some other structures of this formula and put them higher, and DFT didn't calculate them, so one may still be lower. The nearest is in space group C2/c, and is estimated to lie about 20 meV per atom higher.", "The relaxed crystal is itself among the listed phases, one from Alexandria.", "No moments survive from a start with parallel spins.", "The band gap is direct, at Γ.", "In r²SCAN+rVV10, a gap as narrow as this crystal's is often half the real one, or less."]}, "run_times": {"relaxation_and_ground_state": ["The learned potential PET-MAD, first guess at the structure, which DFT may not use (18 atoms): 9 s on 4 vCPUs (AMD EPYC).", "r²SCAN+rVV10 single point, 4 runs (18 atoms, 24 k-points): from 14 s (light settings) to 27 s (spin-polarised) on 4 vCPUs (AMD EPYC), summing to 85 s.", "r²SCAN+rVV10 single point (18 atoms, 84 k-points): 15 s on 16 vCPUs (AMD EPYC).", "r²SCAN+rVV10 relaxation (18 atoms, 40 k-points, 6 steps): 16 s on 16 vCPUs (AMD EPYC).", "r²SCAN+rVV10 single point with band energies, 2 runs (18 atoms, 48 k-points): 12 s (bands at 4 k-points) and 25 s (bands at 69 k-points) on 16 vCPUs (AMD EPYC).", "r²SCAN+rVV10+SOC single point with band energies, 2 runs (18 atoms, 24 k-points): 24 s (bands at 12 k-points) and 24 s (with a search for the band edges over many further k-points) on 16 vCPUs (AMD EPYC).", "Together these used 37 vCPU-minutes."]}}